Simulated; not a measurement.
{"series": "Interstitial Fe at the perfect screw dislocation (glide set) in diamond-cubic elements", "what_changes": "the host", "about": "These values are gathered from the members' own records, and the series may have further members that aren't given here. A pair of members is compared in the methods that have both. The methods disagree on it if two put it in opposite orders, each by more than any stated margin, and it's otherwise too close to tell if one is within that margin. Signs are counted likewise. A percentage is null where the mean size is within the margin. Agreement between methods doesn't show that they're right.", "quantities": [{"quantity": "the binding energy at the best place found, with the Fermi level at mid-gap unless a note says otherwise, in eV (positive for attraction)", "methods_and_checks": ["Plane-wave PAW DFT, on periodic arrays of dislocations 1 to 4 nm apart. r²SCAN relaxed the structures, and the other methods are single points. This kind of calculation missed its small check against measurements. In Si, r²SCAN binds neutral O 44% and neutral B 90% more strongly than measured, and neutral Au 53% more weakly, though measurements average over sites. A weaker check of sites, mostly against images of nitride alloys, passed with 9 of 10: in eight cases in GaN, AlN and diamond (four from one experiment) r²SCAN puts the solute on the observed side of the core, as its size alone would, and in GaN it picks the dislocation that gathers more Al, but not the one that gathers more Mg. Binding energies in other hosts, and the charge levels, are unchecked."], "members": [{"member": "Si", "note": "Its charge is +1 at the core and +1 in the perfect crystal.", "r²SCAN": 0.23, "HSE06": 0.4, "dielectric-dependent r²SCAN hybrid": 0.32}, {"member": "Ge", "note": "Its charge is +1 at the core and +1 in the perfect crystal. Its Fermi level is 48% of the way up the gap. In r²SCAN the clean cell would itself take up charge at that Fermi level, so the neutral line isn't the true reference there. Its record lists other doubts.", "r²SCAN": 0.62, "HSE06": 0.64, "dielectric-dependent r²SCAN hybrid": 0.65}], "agreement": {"margin": 0.03, "all methods": {"on_each_member's_sign": {"agree": 2, "disagree": 0}, "on_each_pair's_order": {"agree": 1, "disagree": 0}}, "HSE06 against r²SCAN": {"on_each_member's_sign": {"agree": 2, "disagree": 0}, "on_each_pair's_order": {"agree": 1, "disagree": 0}, "mean_difference": 0.095, "mean_absolute_difference_as_percent_of_the_mean_size": 22.4, "mean_absolute_difference_in_changes_between_members_as_percent_of_their_mean_size": 38.5}, "dielectric-dependent r²SCAN hybrid against r²SCAN": {"on_each_member's_sign": {"agree": 2, "disagree": 0}, "on_each_pair's_order": {"agree": 1, "disagree": 0}, "mean_difference": 0.06, "mean_absolute_difference_as_percent_of_the_mean_size": 14.1, "mean_absolute_difference_in_changes_between_members_as_percent_of_their_mean_size": 15.4}}}]}